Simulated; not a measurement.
{"fragment": "SiH2N(C(CH3)(NCH3))(CH3)", "formula": "SiC4H11N2", "face": "NiSi(111)", "about": "Part of a network of reactions for the thermal atomic layer deposition of NiSi on itself. The slab was cut from the crystal at rev-vdW-DF2's lattice (a = 5.156, b = 3.364, c = 5.600 Å), and is 8.2 Å thick, with its lowest 57% of atoms held and Ni and Si outermost. In rev-vdW-DF2 it had the lowest surface energy, by only 1 to 3%, of 39 endings of 9 low-index faces that aren't polar, each in its smallest cell, at chemical potentials midway between those of the film's equilibria with its two neighbouring solids. In rev-vdW-DF2's tests of this slab with Cl, CO and an adatom, a finer k-mesh than the energies' moved an energy of adsorption by up to 0.01 eV (0.8%), a wider cell (where the site was the same) by 0.009 eV (0.7%), and more held layers by 0.03 eV (2.3%), where the percentages are of those energies' mean size.", "method": "Plane-wave PAW DFT. rev-vdW-DF2 made the structures and vibrations, from starts that learned potentials proposed, and r²SCAN+rVV10, optB88-vdW and RPBE are single points on those structures. optB88-vdW is close kin to rev-vdW-DF2, so their agreement shows little, and RPBE has no dispersion, so it binds large fragments too weakly. A star marks what is adsorbed. Each fragment is alone in its cell on a clean face, where a film that grows is crowded and rough. Energies are electronic, with no zero-point energy unless they say so. The slab is Ni42Si48, with its lowest 51 atoms held, in a cell of 1.16 nm² by 25 Å, with a dipole correction. Its k-mesh is 2×2 shifted for structures and 3×3 shifted for energies, which are extrapolated from a Gaussian smearing of 0.2 eV. Each energy had a search for lower electronic states. rev-vdW-DF2's also tested for a magnet, and the other methods have spin only where it found one. Free molecules and solids were relaxed in rev-vdW-DF2 too, in cells and meshes of their own, and each method has one cutoff for them and the slab. Atoms count as bonded within 1.22 times the sum of their covalent radii plus 0.1 Å, and hollows of different stacking aren't told apart. Wavenumbers are with the slab held still, so by the reduced mass the stretch of a bond to one of its atoms is too low, by up to about half where that atom is much the lighter.", "search": "The learned potential PET-MAD relaxed 112 starts, which were made by docking it at random sites. It then tried 96 changes to the lowest. Another learned potential relaxed 144 more starts. DFT relaxed 5 of the proposed structures.", "known_errors": ["Against 9 binding energies of H, O and small molecules on Ru, Rh and Ir, derived from measurements, the mean absolute error was 0.33 eV (29% of the mean size) in rev-vdW-DF2, 0.49 (43%) in r²SCAN+rVV10, 0.33 (29%) in optB88-vdW and 0.29 (25%) in RPBE. In rev-vdW-DF2, all of them were too strong. RPBE's error is mostly that of NH₃ and two alkanes, which it binds too weakly or not at all. In rev-vdW-DF2, 7 differences between them of over 0.2 eV (0.61 on average) were 25% off, and 100% had the right sign. So rev-vdW-DF2 missed our pass mark (0.2 eV and 25%, with differences under 50% off and 85% right in sign). Trends between faces are barely tested. No measured case had a halogen, a precursor or a large ligand, or was on Mo or a compound.", "A random 75 early fragments were searched again, about three times as hard and from another seed. In rev-vdW-DF2 that found a state over 0.1 eV lower (3% of a mean formation energy) in 6 of them, by at most 0.8 eV. The larger ones among them had had about 50 to 65 starts on PET-MAD, where later ones have 112."], "first_starts_that_became_something_else_on_PET-MAD": {"SiHN(C(CH3)(NCH3))(CH3)* + H*": 8, "[CH3][N]1[SiH]2[N]([CH3])[C]12[CH3]* + H*": 3, "[CH3][N]1[SiH2]2[N]([CH3])[C]12[CH3]*": 2, "Me-amd* + SiH* + H*": 1, "others": 2}, "formation_energy_eV": {"reaction": "4 CH4(g) + 2 NH3(g) + SiH4(g) → SiH2N(C(CH3)(NCH3))(CH3)* + 7.5 H2(g)", "rev-vdW-DF2": 1.74, "r²SCAN+rVV10": 2.03, "optB88-vdW": 1.7, "RPBE": 4.55, "range": "2.85 eV, 114% of their mean size (0.33 eV without RPBE)", "signs": "agree"}, "in_rev-vdW-DF2": {"bonded": "N to 1 Si (×2); C to 1 Si; Si to 1 Ni and 1 Si", "bonds_to_the_slab_Å": {"N5–Si(s)": [1.77], "C6–Si(s)": [2.02], "N11–Si(s)": [1.96], "Si16–Ni(s)": [2.25], "Si16–Si(s)": [2.7]}, "own_bonds_Å": {"C1–N5": 1.46, "N5–C6": 1.45, "C6–C7": 1.52, "C6–N11": 1.58, "N11–C12": 1.48, "N11–Si16": 1.9, "Si16–H17": 1.5, "Si16–H18": 1.5}, "bader_charge_e": -1.37, "bader_charges_e": {"C1": 0.34, "N5": -1.41, "C6": 0.03, "C7": 0.02, "N11": -1.47, "C12": 0.29, "Si16": 1.99}, "work_function_eV": {"clean": 4.92, "with_it": 4.06}, "d_band_centre_of_the_bonded_atoms_when_clean_eV": -2.02, "largest_move_of_a_slab_atom_Å": 0.32, "poses_and_their_eV_above_it_on_the_structures_mesh": [["N to 1 Si (×2); C to 1 Si; Si to 1 Ni and 1 Si", 0.0], ["N to 1 Si; Si to 1 Ni", 0.21], ["N to 1 Si (×2); C to 1 Si; Si to 1 Ni and 1 Si", 0.22], ["N to 1 Si; Si to 2 Ni and 2 Si; H to 1 Ni", 0.52], ["N to 1 Si; Si to 1 Ni and 1 Si; H to 1 Ni", 0.55]], "structure_Å": "C1 0.00 0.00 2.59; H2 1.02 0.38 2.43; H3 -0.69 0.87 2.57; H4 -0.03 -0.46 3.59; N5 -0.29 -0.97 1.54; C6 -1.52 -1.74 1.55; C7 -2.43 -1.39 2.71; H8 -2.67 -0.32 2.66; H9 -1.98 -1.60 3.69; H10 -3.39 -1.92 2.63; N11 -1.12 -3.27 1.57; C12 -2.02 -4.16 2.35; H13 -3.07 -4.04 2.02; H14 -1.73 -5.20 2.18; H15 -1.95 -3.93 3.42; Si16 0.74 -3.47 1.91; H17 0.71 -4.85 2.50; H18 1.13 -2.59 3.06; Si(s) 0.61 -0.94 0.01; Si(s) -2.49 -1.51 -0.20; Si(s) -0.80 -3.82 -0.28; Ni(s) 1.42 -3.21 -0.22"}, "run_times": ["a search for a fragment's poses with the learned potential PET-MAD (108 atoms): 1,100 s on 16 vCPUs (Intel Xeon).", "relaxations with a learned potential, and not DFT (108 atoms): 23 s on one shared H100.", "rev-vdW-DF2 relaxation of a slab, 6 runs (90 to 108 atoms): 40 to 304 s each on 16 vCPUs (AMD EPYC, Intel Xeon).", "rev-vdW-DF2 single point on a slab, with a search for lower electronic states, 3 runs (90 to 108 atoms): 27 to 314 s each on 16 vCPUs (AMD EPYC).", "r²SCAN+rVV10 single point on a slab, with a search for lower electronic states, 2 runs (90 to 108 atoms): 125 to 126 s each on 16 vCPUs (AMD EPYC).", "optB88-vdW single point on a slab, with a search for lower electronic states, 2 runs (90 to 108 atoms): 44 to 205 s each on 16 vCPUs (AMD EPYC, Intel Xeon).", "RPBE single point on a slab, with a search for lower electronic states, 2 runs (90 to 108 atoms): 29 to 92 s each on 16 vCPUs (AMD EPYC, Intel Xeon).", "rev-vdW-DF2 force constants of an adsorbate by finite differences in the DFT code, 3 runs (108 atoms): 606 to 2,498 s each on 16 vCPUs (AMD EPYC, Intel Xeon)."]}